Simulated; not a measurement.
{"molecule": "V(SiH3)Cl3", "what": "The cross section and rate for the ionisation of trichloro(silyl)vanadium by electrons, with its polarisability, in the gas", "formula": "H3Cl3SiV", "ligands": {"SiH3": "silyl"}, "about": "Each species is calculated as one molecule in vacuum, in its lowest form found. Molecules are chosen to fill series, and some have never been made.", "series": ["The ions of M(SiH3)Cl3, in the gas", "The ions of VCl3X, in the gas"], "method": {"structure": "The lowest form found of the neutral, a doublet, from starts that the learned potential OrbMol-v2 proposed. It was relaxed in ωB97X-D3(BJ), in PySCF.", "cross_section": "The binary-encounter-Bethe (BEB) model of Kim and Rudd (Phys. Rev. A 50, 3954), a formula with no fitted constant, on the binding and kinetic energies of Hartree–Fock orbitals from PySCF 2.15.1. Those are in def2-TZVP. The level with the largest share (56%) of the orbital that ωB97X-D3(BJ)'s ion lacks is moved to ωB97M-V's vertical ionisation energy, as is any that lies above that, and the others keep Hartree–Fock's energies, which are often too deep. The rates depend strongly on those levels, so they're rougher than the peak. It's the total over all the ions that a collision gives, but leaves out excitation followed by autoionisation. Orbitals of like energies are listed together. Atoms beyond Ne have that basis uncontracted, and SBKJC core potentials, after Huo and Kim (Chem. Phys. Lett. 319, 576). Ionisation from those cores is left out.", "on_G₀W₀'s_levels": "The same sum, on ωB97X-D3(BJ)'s orbitals in that basis, with their binding energies from PySCF's G₀W₀ (density-fitted, by analytic continuation), and with no level moved. Each estimates a band of the photoelectron spectrum, without spin–orbit coupling, though beyond about 20 eV a real band often breaks up into satellites. Levels that DFT puts deeper than 40 eV only keep DFT's energies, and are marked so. A level's make-up is Löwdin's, in the free atoms' orbitals. Each spin has levels of its own, which only roughly stand for the ion's multiplets.", "dipole_and_polarisability": "ωB97M-V without its VV10 term, in PySCF, with all electrons in x2c-TZVPPall and diffuse functions. The polarisability is the electronic part alone, from the dipole in small static fields."}, "checks_against_measurements": ["On 1 measured peak cross section of a transition metal's compound, BEB on Hartree–Fock's levels is off by 0.30 Å² (2.0%), but that is too few to judge. BEB on G₀W₀'s levels is off by 9.7%.", "The rates, and the cross sections away from the peak, aren't checked.", "On 23 measured first photoelectron bands of transition metals' compounds (mostly closed shells), G₀W₀ is off by a mean of 0.25 eV (2.6%) and at most 0.7 eV, which passes the limit of 5% that was set beforehand. Their deeper levels aren't checked.", "On 16 measured polarisabilities (of hydrides, halides, three metallocenes and OsO4), ωB97M-V is off by a mean of 0.31 Å³ (3.6%), which passes the limit of 6% that was set beforehand, as do its trends. It had no case like this one, so this counts as unchecked."], "doubts": ["Some of these results are doubtful; see the notes after them."], "vertical_ionisation_energy_eV": {"ωB97M-V": 8.92, "PBE0-D3(BJ)": 8.86, "r²SCAN-D4": 8.49, "B2GP-PLYP-D3(BJ)": 8.31, "CCSD(T)": 8.62}, "Hartree–Fock_orbitals_[binding_eV,kinetic_eV,electrons]": [[11.5, 28.0, 1], [12.2, 40.6, 1], [12.4, 24.0, 2], [13.0, 22.7, 2], [13.0, 39.0, 1], [13.1, 30.7, 1], [13.5, 22.6, 4], [13.7, 22.2, 1], [13.8, 31.9, 1], [14.3, 19.3, 2], [14.3, 28.8, 2], [14.4, 33.1, 1], [14.5, 16.1, 1], [14.5, 26.6, 1], [14.6, 17.8, 1], [15.2, 24.7, 1], [17.0, 84.9, 1], [17.3, 115.0, 1, "moved to the ionisation energy"], [20.0, 12.8, 1], [21.1, 9.8, 1], [29.4, 16.3, 4], [30.0, 15.7, 2], [55.4, 74.3, 1], [57.1, 74.2, 2], [60.9, 75.2, 2], [62.0, 75.3, 1], [89.7, 41.1, 1], [93.6, 41.3, 1]], "BEB_cross_section_Å²": {"10 eV": 0.0359, "12 eV": 0.13, "15 eV": 1.49, "20 eV": 5.53, "30 eV": 10.9, "50 eV": 15.1, "70 eV": 15.9, "100 eV": 15.4, "200 eV": 12.1, "500 eV": 7.05, "1000 eV": 4.27}, "its_peak": {"eV": 72, "Å²": 15.9}, "BEB_rate_coefficient_for_Maxwellian_electrons_m³_per_s": {"kT = 2 eV": {"value": 2.2e-16, "with_the_methods'_highest_and_lowest_ionisation_energies": [2.2e-16, 2.4e-16]}, "kT = 3 eV": {"value": 2.3e-15, "with_the_methods'_highest_and_lowest_ionisation_energies": [2.3e-15, 2.4e-15]}, "kT = 5 eV": {"value": 1.8e-14, "with_the_methods'_highest_and_lowest_ionisation_energies": [1.8e-14, 1.9e-14]}, "kT = 10 eV": {"value": 1.1e-13, "with_the_methods'_highest_and_lowest_ionisation_energies": [1.1e-13, 1.1e-13]}}, "on_G₀W₀'s_levels": {"G₀W₀_levels_[binding_eV,kinetic_eV,electrons,make-up]": [[9.4, 93.3, 1, "50% V 3d, 48% Cl 3p"], [9.9, 52.3, 1, "43% V 3d, 35% Si 3p"], [10.1, 64.1, 1, "51% V 3d, 27% Si 3p"], [11.7, 24.4, 2, "99% Cl 3p"], [12.2, 22.3, 3, "62% Cl 3p, 24% H 1s"], [12.4, 24.9, 1, "45% Cl 3p, 33% H 1s"], [12.6, 22.5, 3, "86% Cl 3p"], [12.8, 23.8, 2, "88% Cl 3p"], [12.9, 27.3, 1, "73% Cl 3p"], [13.3, 17.3, 1, "33% H 1s, 33% Cl 3p"], [13.3, 21.2, 2, "44% Cl 3p, 23% H 1s"], [13.3, 35.3, 2, "77% Cl 3p"], [13.3, 43.2, 2, "52% Cl 3p, 31% V 3d"], [13.4, 31.2, 1, "76% Cl 3p"], [14.1, 30.1, 1, "81% Cl 3p"], [14.1, 34.6, 1, "77% Cl 3p"], [18.2, 10.0, 2, "52% Si 3s, 40% H 1s"], [24.8, 16.6, 4, "93% Cl 3s"], [25.3, 15.9, 2, "86% Cl 3s"], [49.7, 73.9, 2, "99% V 3p", "DFT's"], [51.4, 74.2, 4, "98% V 3p", "DFT's"], [78.5, 40.8, 2, "98% V 3s", "DFT's"]], "BEB_cross_section_Å²": {"10 eV": 0.0265, "12 eV": 0.303, "15 eV": 2.65, "20 eV": 7.22, "30 eV": 13.1, "50 eV": 17.5, "70 eV": 18.2, "100 eV": 17.5, "200 eV": 13.6, "500 eV": 7.87, "1000 eV": 4.74}, "its_peak": {"eV": 69, "Å²": 18.2}, "BEB_rate_coefficient_for_Maxwellian_electrons_m³_per_s": {"kT = 2 eV": 3.6e-16, "kT = 3 eV": 3.4e-15, "kT = 5 eV": 2.4e-14, "kT = 10 eV": 1.3e-13}, "agreement": "Its first level, at 9.40 eV, is 5% above ωB97M-V's vertical ionisation energy. Its peak is 15% above that on Hartree–Fock's levels, and its rate at kT = 3 eV is 47% above theirs."}, "in_ωB97M-V": {"dipole_moment_D": 0.87, "mean_polarisability_Å³": 17.0}, "atoms_in_ωB97X-D3(BJ)_Å": "V 0.000 0.000 0.000; Si -0.055 0.905 2.263; H 1.332 0.984 2.772; H -0.663 2.252 2.177; H -0.877 0.010 3.108; Cl 1.124 1.622 -0.826; Cl 0.896 -1.807 0.654; Cl -2.103 0.195 -0.339", "notes_on_the_results": {"doubts": ["CCSD(T) is unsure, since its triples move it by 0.65 eV for the vertical ionisation energy.", "In the reference determinant of B2GP-PLYP-D3(BJ), V(SiH3)Cl3 is a mixture of spins (⟨S²⟩ is 1.07, against 0.75 for a pure doublet), which makes B2GP-PLYP-D3(BJ) less sure."]}, "run_times": ["ωB97X-D3(BJ) relaxations of a neutral species, with its vibrations, and its single points in four functionals and with spin–orbit coupling, and its ions at that structure, its Hartree–Fock orbitals and its dipole in small fields, in PySCF (8 atoms): 2,190 s on 4 vCPUs (AMD EPYC).", "ωB97X-D3(BJ) single points of a neutral and its cation, with the neutral's Hartree–Fock orbitals and G0W0 levels, in PySCF (8 atoms): 169 s on 4 vCPUs (Intel Xeon)."]}